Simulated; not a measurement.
{"formula": "Mg2ZnIn", "space_group": "P4/mmm", "property": "Bader charges", "method": {"name": "r²SCAN, with Bader's analysis of the density", "program": "our DFT code", "known_error": "In our tests on over 100 crystals, our DFT code's and VASP's mean charges of an element differed by 0.01 e in the median, and by about 0.3 e at most, in perchlorates, where our DFT code's match a calculation with all the electrons."}, "notes": ["A Bader charge is not an oxidation state: in a salt it's usually smaller, and in an alloy it also counts how the atoms share the space.", "Our own script averages the atoms' charges, and gives any maximum of the density on a bond between two like atoms of a non-metal or metalloid to those atoms.", "Electrons between the atoms, as in an electride, count as an atom's unless the density has a maximum there."], "caution": "The crystal's structure or ground state is in some doubt; see the notes after the results.", "structure": {"cell": {"a": 4.35, "c": 4.239}, "sites": [["Mg", "2e", 0, 0.5, 0.5], ["Zn", "1a", 0, 0, 0], ["In", "1c", 0.5, 0.5, 0]], "relaxed_in": "r²SCAN", "starting_structure": "a calculated one from the Alexandria database"}, "values": {"mean_charges_e": {"Mg": 1.46, "Zn": -1.21, "In": -1.71}, "mean_basin_volumes_Å3": {"Mg": 7.4, "Zn": 28.2, "In": 37.1}}, "ground_state": {"method": "r²SCAN", "program": "our DFT code", "energy_above_hull_meV_per_atom": 69, "magnetic_order": "none"}, "notes_on_the_results": {"notes": ["The remaining notes are on the crystal's structure and ground state.", "Another structure of this formula, one from Alexandria in space group P4/mmm too but with its atoms arranged differently, lies 14 meV per atom below the crystal."]}, "run_times": {"this_property": ["Our DFT code, r²SCAN single point with Bader charges (4 atoms, 2,560 k-points): 13 s on 4 vCPUs (AMD EPYC)."]}}